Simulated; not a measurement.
{"formula": "AgZrSi2O7", "space_group": "C2", "property": "surface energy and band edges", "of": {"face": "(1 1 -1)", "terminations": ["O, with Ag at 0.13 Å beneath it as cut", "O, with ZrO at 0.41 Å beneath it as cut"]}, "method": {"name": "r²SCAN on a slab", "program": "dft"}, "notes": ["The cut breaks 5.7 Zr–O (2.13 to 2.15 Å), 2.8 Ag–O (2.22 Å) and 2.8 Si–O (1.62 Å) bonds per nm², besides 2.8 Ag–O (2.81 Å) contacts, for the two new faces together.", "The slab's two sides differ, so its energy and stress are their means, and any pair of numbers is in the order of the terminations.", "The slab is bare and stoichiometric. A learned potential (PET-OMat) chose its cut and starting positions, from which r²SCAN relaxed it, with its middle held.", "The remaining notes are on the crystal's structure and ground state.", "r²SCAN can choose the wrong magnetic order, or give one to a crystal that really has none."], "caution": "The crystal's structure or ground state is in some doubt; see the notes after the results.", "values": {"mean_surface_energy_J_per_m2": null, "ionisation_energy_eV": null, "electron_affinity_eV": null}, "structure": {"cell": {"a": 6.837, "b": 8.579, "c": 4.77, "beta": 103.77}, "sites": [["Ag", "2a", 0, 0, 0], ["Zr", "2a", 0, 0.6168, 0], ["Si", "4c", 0.2041, 0.2903, 0.4141], ["O", "2b", 0, 0.2321, 0.5], ["O", "4c", 0.1214, 0.8015, 0.2866], ["O", "4c", 0.1718, 0.4559, 0.251], ["O", "4c", 0.2463, 0.6535, 0.7999]], "relaxed_in": "r²SCAN", "starting_structure": "a calculated one from the Open Quantum Materials Database", "slab": {"atoms": 110, "thickness_A": 19.3, "surface_cell": {"a": 7.35, "b": 9.82, "gamma": 102.0}}}, "ground_state": {"method": "r²SCAN", "program": "dft", "energy_above_hull_meV_per_atom": 72, "magnetic_order": "antiferromagnetic"}, "notes_on_the_results": {"notes": ["The slab, or the cell that it's set against, may not have kept the crystal's state of spins and orbitals, since the slab has under a quarter of that cell's gap. More than 3.5 Å below the face, neighbouring atoms move 0.5 Å against each other as the slab relaxes, so it may no longer be a piece of this crystal. So its figures are unreliable, and none is given as a value.", "The remaining notes are on the crystal's structure and ground state.", "Without a U, the gap in r²SCAN of a compound with moments on an open d shell can be several times too narrow."], "on_the_method": {"known_error": "None applies, since it gives no value."}}, "run_times": {"this_property": ["The learned potential PET-OMat, first guess at the structure, which DFT may not use (22 atoms): 11 s on 4 vCPUs (Intel Xeon).", "The learned potential PET-OMat, screening and relaxations of candidate slabs, 6 runs: from 99 s (at most 96 atoms, 1 face) to 14 min (at most 96 atoms, 10 faces) on 16 vCPUs, summing to 35 min.", "r²SCAN single point, 29 runs (spin-polarised): from 12 s (22 atoms, 120 k-points) to 32 min (132 atoms, 42 k-points, cell with vacuum) on 16 vCPUs, summing to 4.1 h.", "r²SCAN single point, 2 runs (132 atoms, 42 k-points, spin-polarised, cell with vacuum): 14 to 17 min each on 32 vCPUs (Intel Xeon).", "r²SCAN relaxation in a fixed cell, 18 runs (spin-polarised, cell with vacuum): from 2.2 min (88 atoms, 9 k-points, 6 steps) to 55 min (132 atoms, 20 k-points, 8 steps) on 16 vCPUs, summing to 3.2 h.", "r²SCAN single point with band energies, 2 runs (132 atoms, 42 k-points, bands at 17 k-points, spin-polarised, cell with vacuum): 18 to 19 min each on 32 vCPUs (Intel Xeon).", "r²SCAN single point with band energies, 2 runs (spin-polarised): 19 s (22 atoms, 72 k-points, bands at 1 k-point) and 17 min (132 atoms, 36 k-points, bands at 14 k-points, cell with vacuum) on 16 vCPUs.", "r²SCAN single point with band energies (22 atoms, 24 k-points, bands at 1 k-point, spin-polarised): 25 s on 4 vCPUs (Intel Xeon).", "HSE06 single point with band energies (22 atoms, 24 k-points, bands at 6 k-points, spin-polarised): 33 s on 16 vCPUs (AMD EPYC).", "Together these used 167 vCPU-hours.", "These runs were for 7 cuts of its faces together."]}}